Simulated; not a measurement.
{"formula": "Eu5Sn3H", "space_group": "I4/mcm", "property": "surface energy and work function", "of": {"face": "(1 0 1)", "termination": "half a plane of SnH, with Eu at 0.49 Å, Sn at 0.93 Å and 2 Eu at 1.78 Å beneath it as cut"}, "method": {"name": "r²SCAN on a slab", "program": "dft"}, "notes": ["The cut leaves half of one plane on each side, and a face that ends in a whole plane can have very different values.", "The cut breaks 17.8 Eu–Sn (3.33 to 3.74 Å), 8.2 Eu–Eu (3.87 to 3.91 Å) and 2.7 Eu–H (2.46 Å) bonds per nm², for the two new faces together.", "The slab is bare and stoichiometric. A learned potential (PET-OMat) chose its cut and starting positions, from which r²SCAN relaxed it.", "The values leave out spin–orbit coupling.", "The remaining notes are on the crystal's structure and ground state.", "r²SCAN can make the volume of a compound of divalent Eu 5% too small.", "r²SCAN can choose the wrong magnetic order in a metal."], "caution": "Some of these results are doubtful; see the notes after them.", "structure": {"cell": {"a": 8.41, "c": 15.192}, "sites": [["Eu", "4c", 0, 0, 0], ["Eu", "16l", 0.1644, 0.6644, 0.1519], ["Sn", "4a", 0, 0, 0.25], ["Sn", "8h", 0.3766, 0.8766, 0], ["H", "4b", 0, 0.5, 0.25]], "relaxed_in": "r²SCAN", "starting_structure": "a calculated one from the Materials Project", "slab": {"atoms": 72, "thickness_A": 14.7, "surface_cell": {"a": 8.41, "b": 17.37, "gamma": 90.0}}}, "values": {"surface_energy_J_per_m2": null, "work_function_eV": null}, "ground_state": {"method": "r²SCAN", "program": "dft", "energy_above_hull_meV_per_atom": 0, "magnetic_order": "antiferromagnetic"}, "notes_on_the_results": {"notes": ["More than 3.5 Å below the face, neighbouring atoms move 0.5 Å against each other as the slab relaxes, so it may no longer be a piece of this crystal. So its figures are unreliable, and none is given as a value.", "The remaining notes are on the crystal's structure and ground state.", "In its magnetic order, a distortion shifts atoms by up to 0.06 Å, which is averaged out in the structure that is given.", "r²SCAN puts europium's filled 4f states too high, which often closes a gap. In that functional the crystal's electrons nearly fill whole bands, so the real one may well be a semiconductor.", "Spin–orbit coupling takes the ground state's density of states at the Fermi level from 1.14 to 2.15 per eV per atom. So large a change may come from a sharp peak, and is then unreliable."], "on_the_method": {"known_error": "None applies, since it gives no value."}}, "run_times": {"this_property": ["The learned potential PET-OMat, first guess at the structure, which DFT may not use (36 atoms): 12 s on 4 vCPUs (AMD EPYC).", "The learned potential PET-OMat, screening and relaxations of candidate slabs, 3 runs (at most 96 atoms): from 1.9 min (1 face) to 3.3 min (6 faces) on 16 vCPUs (AMD EPYC), summing to 7.2 min.", "r²SCAN relaxation in a fixed cell, 3 runs (72 atoms, spin-polarised, cell with vacuum, 7 steps): from 9.8 min (10 k-points) to 26 min (15 k-points) on 32 vCPUs, summing to 47 min.", "r²SCAN relaxation in a fixed cell, 2 runs (36 atoms, 25 k-points, spin-polarised, cell with vacuum, 5 steps): 1.8 to 9.2 min each on 16 vCPUs.", "r²SCAN single point, 3 runs (72 atoms, spin-polarised, cell with vacuum): from 8.7 min to 23 min (both of those: 28 k-points) on 32 vCPUs, summing to 41 min.", "r²SCAN single point, 5 runs (36 atoms, spin-polarised): from 90 s (245 k-points) to 6.1 min (49 k-points, cell with vacuum) on 16 vCPUs (AMD EPYC), summing to 19 min.", "Together these used 57 vCPU-hours.", "These runs were for 5 cuts of its faces together."]}}